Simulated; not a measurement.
{"formula": "MnSnF6", "space_group": "R-3", "property": "band gap and magnetic moments under pressure", "method": {"name": "r²SCAN+U (U = 1.7 eV on Mn), from cells of slightly less and more volume with the shape and atoms relaxed, at 0 K", "program": "dft", "known_error": "In our tests of r²SCAN on nine mostly stiff crystals without moments, the gap's dE/d ln V was on average 1.0 eV from the measured one and its dE/dP 7 meV per GPa, though a soft crystal's error per GPa can be many times that, and those tests say nothing of a magnet's slopes."}, "notes": ["The slopes leave out spin–orbit coupling, which can change them.", "The remaining notes are on the crystal's structure and ground state.", "In our tests on five chlorides and bromides, the gap in r²SCAN with a U was up to 1.5 eV too narrow. We have tested no fluoride, whose gap may be several eV too narrow.", "r²SCAN+U can choose the wrong magnetic order, or give one to a crystal that really has none."], "caution": "Some of these results are doubtful; see the notes after them.", "values": {"gap_slope_with_pressure_meV_per_GPa": -24.2, "gap_slope_with_log_volume_eV": 0.3, "least_direct_gap_slope_with_log_volume_eV": 0.3, "log_moment_slope_with_log_volume": -0.01, "hydrostatic_bulk_modulus_GPa": 12.5}, "structure": {"cell": {"a": 5.286, "c": 14.329}, "sites": [["Mn", "3a", 0, 0, 0], ["Sn", "3b", 0, 0, 0.5], ["F", "18f", 0.012, 0.3836, 0.2467]], "relaxed_in": "r²SCAN+U (U = 1.7 eV on Mn)", "starting_structure": "a calculated one from the Materials Project"}, "ground_state": {"method": "r²SCAN+U", "program": "dft", "energy_above_hull_meV_per_atom": 0, "band_gap_eV": 3.01, "band_gap_with_spin_orbit_eV": 3.01, "magnetic_order": "antiferromagnetic"}, "notes_on_the_results": {"notes": ["With 2% less and more volume (steps of 0.02 in ln V), and the shape and atoms relaxed, in the same magnetic order, the pressure changes by +0.28 and −0.21 GPa, which is a bulk modulus of 12.5 GPa. Each 1% of volume changes a by 0.57% and c by −0.15%.", "The r²SCAN+U gap changes by −5 meV when squeezed and by +7 meV when stretched, so dE/d ln V is 0.30 eV and dE/dP is −24.2 meV per GPa.", "The gap stays direct, so the least direct gap has nearly the same slope.", "The integral of the spin density's size, which is 0.62 μB per atom, changes by +0.02% when squeezed and by −0.02% when stretched, so d ln m/d ln V is −0.01.", "A slope of under 1 eV in the volume is within the method's error, so even its sign is unsure."]}, "run_times": {"this_property": ["r²SCAN+U relaxation in a fixed cell, 9 runs (16 atoms, 168 k-points, spin-polarised): from 58 s (2 steps) to 2.6 min (5 steps) on 16 vCPUs (AMD EPYC), summing to 18 min.", "r²SCAN+U single point with band energies, 3 runs (16 atoms, 168 k-points, bands at 64 k-points, spin-polarised): 27 to 33 s each on 16 vCPUs (AMD EPYC), summing to 89 s.", "Together these used 5.1 vCPU-hours."]}}